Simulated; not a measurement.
{"formula": "Sr2MgWO6", "space_group": "P2_1/c", "property": "effective masses", "method": {"name": "r²SCAN without spin–orbit coupling or phonons, as the bare bands' conductivity masses, averaged over each edge's carriers at 300 K", "program": "The DFT code and BoltzTraP2 26.3.1", "known_error": "In our tests against HSE06 with spin–orbit coupling, r²SCAN's mean masses were 8% off for the electrons of 12 semiconductors and 13% off for the holes of nine, which were mostly too light."}, "notes": ["A carrier's mass is the harmonic mean over directions.", "The distance to the next band is the least at one k-point, among the states within 0.1 eV of the edge.", "Spin–orbit coupling on its heavy atoms can change the masses markedly.", "Coordinates of k are in the reciprocal axes of the conventional cell.", "The remaining notes are on the crystal's structure and ground state.", "In a wide-gap oxide of Ti, V, Nb, Ta, Mo or W, the gap in r²SCAN is typically 0 to 15% below the measured edge of absorption, by our tests."], "values": {"electron_mass_mₑ": 1.4, "electron_masses_by_direction_mₑ": {"along b": 1.2, "along a": 1.2, "normal to the ab plane": 2.0}, "electron_density_of_states_mass_mₑ": 2.6, "effective_density_of_conduction_states_at_300_K_per_cm3": 1.1e+20, "conduction_bottom_at": "Γ", "distance_to_the_next_conduction_band_eV": 0.0, "hole_mass_mₑ": 2.5, "hole_masses_by_direction_mₑ": {"along b": 2.0, "along a": 2.0, "normal to the ab plane": 4.7}, "hole_density_of_states_mass_mₑ": 6.9, "effective_density_of_valence_states_at_300_K_per_cm3": 4.5e+20, "valence_top_at": "near k = (0, 0, 0.33)", "distance_to_the_next_valence_band_eV": 0.0}, "structure": {"cell": {"a": 5.612, "b": 5.587, "c": 9.68, "beta": 125.38}, "sites": [["Sr", "4e", 0.2519, 0.0081, 0.7498], ["Mg", "2a", 0, 0, 0], ["W", "2d", 0.5, 0, 0.5], ["O", "4e", 0.2122, 0.003, 0.2593], ["O", "4e", 0.2718, 0.7292, 0.0242], ["O", "4e", 0.2966, 0.246, 0.0244]], "relaxed_in": "r²SCAN", "starting_structure": "a calculated one from the Alexandria database"}, "ground_state": {"method": "r²SCAN", "program": "dft", "energy_above_hull_meV_per_atom": 0, "magnetic_order": "none"}, "notes_on_the_results": {"notes": ["The valence band comes within 0.02 eV of its top at Γ too."]}, "run_times": {"this_property": ["r²SCAN single point with band energies, 6 runs (20 atoms, 36 k-points): from 10 s (bands at 67 k-points) to 27 s (bands at 320 k-points) on 16 vCPUs (AMD EPYC), summing to 94 s.", "r²SCAN single point with band energies (20 atoms, 36 k-points, bands at 1 k-point): 10 s on 4 vCPUs (AMD EPYC).", "BoltzTraP2, band interpolation and Boltzmann transport (20 atoms, 11 bands, 680 irreducible k-points): 52 s on 4 vCPUs (AMD EPYC).", "Together these used 29 vCPU-minutes."]}}